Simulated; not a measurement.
{"formula": "BaCaZnP2", "space_group": "Cmc2_1", "property": "point defect", "of": {"defect": "Al on Zn's site"}, "method": {"name": "HSE06 supercell at one k-point, with the atoms held where r²SCAN+rVV10 left them after a search in PBEsol, and corrected for its size", "program": "VASP 6.6.1, with our DFT code for the band gap and the permittivities, and pydefect 0.10.1 for the correction"}, "notes": ["Charges from +1 to −1 were calculated, in a supercell of 50 atoms whose images lie 10.9 Å apart. There, at one mean-value k-point, away from Γ, VASP relaxed ten defect structures with PBEsol, and then, with r²SCAN+rVV10, the best at each charge that the defect held. A relaxation stops, often at its first step in the second functional, once it is predicted to gain under 4 meV more in the first or 8 meV in the second, and that gain is counted. One that runs out of steps may have up to 50 meV left. The size correction (after Kumagai and Oba) uses a static permittivity of 15.6 to 18.4 by axis.", "Only the nearest neighbours are listed, so longer bonds may be left out.", "A shallow level's depth isn't the hybrid's own, since the model takes its mass and permittivity from the study in r²SCAN."], "caution": "Some of these results are doubtful; see the notes after them.", "structure": {"cell": {"a": 4.205, "b": 16.826, "c": 6.932}, "sites": [["Ba", "4a", 0, 0.2021, 0], ["Ca", "4a", 0, 0.0251, 0.2988], ["Zn", "4a", 0, 0.4114, 0.1404], ["P", "4a", 0, 0.1563, 0.5543], ["P", "4a", 0, 0.446, 0.5078]], "relaxed_in": "r²SCAN+rVV10", "starting_structure": "a calculated one from the Open Quantum Materials Database"}, "values": {"host_band_gap_eV": 1.19, "stable_charges": [1, 0], "transition_levels": [{"charges": "+1/0", "above_valence_band_eV": 1.18, "below_conduction_band_eV": 0.02, "kind": "shallow donor"}]}, "ground_state": {"method": "r²SCAN+rVV10", "program": "our DFT code", "energy_above_hull_meV_per_atom": 0, "magnetic_order": "none"}, "notes_on_the_results": {"notes": ["VASP then ran HSE06 on two of the defect's structures and on the perfect cell, with the atoms held. Those are the states that were stable in r²SCAN or might become so, and the hybrid hasn't tested any other charge. The valence-band top is the perfect cell's highest level, moved by r²SCAN's step from its k-point to the true top, and the gap of 1.2 eV is HSE06's by our DFT code.", "As the Fermi level rises through the gap, the defect's charge goes from +1 to 0. (+1/0) is shallow: no deeper state of its electron was found, and a hydrogen-like model with a calculated band mass of 0.34 free-electron masses binds it by roughly 0.016 eV. No negative state was found to be stable in the gap.", "Counting from the valence-band top, the study from r²SCAN+rVV10's energies, in the same gap, has (+1/0) shallow, about 0.016 eV from the conduction-band bottom by a hydrogen-like model.", "At a charge of +1, it has 4 P at 2.42 to 2.51 Å, where Zn had 4 P at 2.46 to 2.61 Å.", "In HSE06 some of the charge is in a band at a charge of 0, so that state is left out.", "At a charge of −1 the extra electrons spread widely from each of the search's usual starting structures that settled in PBEsol, whose conduction band lies too low. So four distorted starting structures were relaxed again at a k-point where that band lies 0.26 eV higher. None gave a settled structure with those electrons localised in the gap. A DX centre isn't ruled out.", "These further numbers aren't settled. A state at a charge of 0 isn't counted, since some of the charge is in a band. If it is counted, then by HSE06's own states, at +1 and 0, (+1/0) lies 0.25 eV inside the conduction band. The energy of so spread an electron depends on the cell. At its one k-point, the perfect crystal's lowest empty level lies 0.52 eV above the conduction-band bottom, and the electron gains up to 0.11 eV by exchange with itself.", "The remaining notes are on the crystal's structure and ground state.", "At its size, the gap in r²SCAN+rVV10 is typically 20 to 40% too narrow, by our tests, and can be under half the real one."], "on_the_method": {"known_error": "Twenty donors' levels were 0.13 eV from measured ones on average, but the eight deeper than 0.1 eV were 0.3 off and the worst 1.2."}}, "run_times": {"this_property": ["Our DFT code, r²SCAN single point, 2 runs (10 atoms): 11 s (48 k-points) and 21 s (162 k-points) on 4 vCPUs (AMD EPYC).", "Our DFT code, r²SCAN single point with band energies (10 atoms, 135 k-points, bands at 99 k-points): 15 s on 16 vCPUs (AMD EPYC).", "Our DFT code, r²SCAN single point with band energies (10 atoms, 135 k-points, bands at 8 k-points): 18 s on 4 vCPUs (AMD EPYC).", "Our DFT code, HSE06 single point (10 atoms, 80 k-points): 99 s on 16 vCPUs (AMD EPYC).", "Our DFT code, r²SCAN single point with band energies (10 atoms, 135 k-points, bands at 4 k-points): 17 s on 4 vCPUs (AMD EPYC).", "Our DFT code, r²SCAN DFPT Γ-point phonons, permittivity and Born charges with their ground state (10 atoms, 135 k-points, further k-points of its own for the field's response): 72 s on 16 vCPUs (AMD EPYC).", "pydefect, finite-size charge corrections, 10 runs: 1 to 3 s each on 4 vCPUs, summing to 19 s.", "Its runs, timed or not, include those on the perfect crystal, and the semilocal search for the defect's structures."]}}